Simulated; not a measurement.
{"material": "amorphous SiO₂/largely crystalline HfO₂ with an oxide layer of 75% Lu and 25% Gd", "family": "dipole layers between amorphous silica and largely crystalline hafnia", "design": {"dopant": "Lu", "codopant": "Gd", "share": 25}, "added_cations_1e14_per_cm2": {"Gd": 1.81, "Lu": 5.44}, "method": "Learned potentials made this structure. NEP89 quenched the two films, and PET-MAD relaxed them, and then, with every mass set to 25 u, melted the middle of the stack at 5000 K, held it at 3200 K for 4.5 ps, cooled it to 1400 K in 9 ps and then to 100 K, and relaxed it. r²SCAN in VASP at 420 eV (PAW, Γ point, dipole correction) then relaxed it for up to 12 steps, towards 0.12 eV/Å. Atoms tagged 0 stayed where the potentials put them, and those tagged 2 moved as one body. A threshold shift is the vacuum step of a blank, which is the same stack with a layer of HfO₂, less this stack's. The learned potential is poor for open 4f shells, so it melted Y in place of Gd, and only the DFT relaxation tells the two apart. There Gd is trivalent, with its 4f electrons held in the core, so their levels are left out of the gap. Our DFT code has no PAW file of Eu, Gd or Yb with 4f in the core, so VASP calculated these cells. The undoped ones are our DFT code's.", "check_against_measurements": "This method missed its check: for six elements, differences between mean shifts were 0.32 V off, where 0.25 was allowed and predicting no change gives 0.44. That supports a large change's direction, and not its size. The other quantities are unchecked. Measured with Gd alone, in other stacks: about −0.35 V from a cap of unknown dose, though +0.11 V without the gate's silicon overlayer (Caraveo-Frescas et al., Applied Physics Letters, 2012). No measured shift was compared for Lu.", "limits": "There is no silicon channel, gate metal or fixed charge, and the layer was put at the interface by hand. The potentials have no explicit long-range electrostatics. PET-MAD's energies favour large dipoles more than r²SCAN's do, so it probably exaggerates differences between layers. The slab's free faces can set its gap. The melt's height is fixed by an assumed volume for each oxide, which the added thickness mostly repeats.", "note": "This is one small glass. Its step scatters from glass to glass by 0.6 to 1.2 V, depending on the layer, so only the mean of many is a prediction. A state's shares are of its weight inside VASP's PAW spheres, and another division would give other shares.", "zero_of_the_shifts": "The blank only adds HfO₂ to HfO₂, which should shift nothing, yet its vacuum step lies 0.26 ± 0.05 V from that of the stack with no layer, for an unknown cause. So the zero of these shifts is unsure by about that much, and those from the blank were mostly more negative than the measured ones.", "threshold_shift_of_all_cells_V": {"mean": -0.373, "standard_error": 0.072, "cells": 128, "mean_from_the_stack_with_no_layer": -0.108}, "r2SCAN": {"vacuum_step_hafnia_less_silica_eV": -1.408, "slab_gap_eV": 4.151, "highest_filled_state_shares": {"O": 0.89, "Si": 0.0, "Hf": 0.04, "Lu": 0.07, "Gd": 0.0}, "lowest_empty_state_shares": {"O": 0.15, "Si": 0.0, "Hf": 0.85, "Lu": 0.0, "Gd": 0.0}, "threshold_shift_V": -0.176, "largest_force_left_eV_per_angstrom": 0.34, "dopants": {"Gd": {"effective_coordination_number": 4.22, "oxygen_bond_angstrom": 2.233, "share_of_its_oxygens_on_Si": 0.67, "share_of_its_oxygens_on_Hf": 0.22}, "Lu": {"effective_coordination_number": 4.9, "oxygen_bond_angstrom": 2.165, "share_of_its_oxygens_on_Si": 0.52, "share_of_its_oxygens_on_Hf": 0.43}}, "Si_O_Si_bridges": 42, "oxygens_on_one_Si": 13, "O_O_bonds": 0}, "structure_from_the_learned_potentials": {"cell_angstrom": [10.5, 10.5, 29.0], "elements": "O O Si O O O O Si O O O Si O O O Si O Si Si O O O O O O O Si O Si Si O O O Si O O Si O Si O Si O O O O Si O O Si O Si O O O O Si O O Si O O Si Si O O Si Si O Si Si O O O Hf O Hf O Hf Hf Hf Hf Hf O O O O O Hf O O O O O O O Hf O Hf O Hf O Hf O O Hf O Hf O Hf O O O Hf O O O O Hf O O O O O Hf O Hf Hf O O O Hf O Hf O O O O Hf O Hf O O O O Lu Lu O Lu O Lu O O O Lu O O Lu O O Gd O O O Gd", "tags": "01110110011110011111010011011001010100000110011000001100011110110000110111122212122222121112121122212221112212111122212212121121121111112222212111111111111111111111", "positions_angstrom": [[8.967, 6.445, 8.199], [2.831, 9.469, 9.743], [1.687, 9.566, 16.408], [5.109, 6.839, 9.7], [9.405, 0.626, 8.085], [6.192, 5.792, 11.811], [9.499, 4.666, 10.367], [9.169, 3.607, 6.33], [5.308, 5.463, 5.371], [6.45, 3.275, 10.819], [0.855, 8.633, 11.513], [0.266, 8.966, 13.01], [5.899, 8.45, 11.827], [7.286, 8.563, 7.962], [1.901, 3.538, 7.612], [1.774, 9.846, 10.891], [8.594, 0.203, 10.455], [1.993, 4.32, 9.039], [9.792, 10.323, 9.406], [4.213, 10.056, 14.345], [4.008, 9.13, 7.451], [3.585, 4.74, 9.219], [6.119, 5.39, 7.803], [0.86, 5.498, 8.872], [5.022, 1.024, 12.158], [9.685, 2.275, 11.514], [3.455, 10.267, 8.447], [0.293, 4.207, 12.742], [2.687, 10.435, 13.824], [6.698, 5.622, 6.252], [3.082, 10.198, 5.289], [0.668, 0.271, 10.099], [2.336, 0.606, 7.623], [9.021, 0.873, 11.945], [7.866, 4.524, 5.904], [7.531, 0.837, 12.525], [9.377, 0.523, 6.458], [7.292, 7.122, 5.896], [1.704, 3.716, 6.009], [3.676, 7.601, 5.156], [1.979, 0.696, 6.028], [2.474, 0.078, 12.159], [3.095, 1.805, 13.776], [3.804, 6.419, 7.336], [4.608, 0.813, 8.97], [7.07, 2.964, 14.716], [4.656, 3.695, 12.67], [8.884, 2.026, 6.005], [8.414, 7.812, 8.873], [9.402, 3.874, 7.915], [4.685, 5.792, 8.527], [0.396, 0.261, 5.88], [0.1, 9.289, 16.291], [1.639, 9.086, 13.913], [2.661, 4.949, 5.446], [9.754, 5.168, 8.82], [0.123, 4.007, 5.647], [2.824, 8.382, 16.312], [6.136, 4.211, 12.08], [7.099, 3.93, 13.4], [7.665, 7.399, 10.24], [7.172, 8.71, 6.328], [0.001, 3.687, 11.258], [1.39, 3.493, 10.336], [8.358, 9.813, 5.959], [4.127, 9.036, 5.835], [3.829, 6.07, 5.753], [2.122, 2.226, 5.452], [6.182, 7.158, 10.909], [4.565, 2.17, 13.181], [5.762, 9.239, 5.662], [9.71, 8.746, 9.087], [0.138, 4.342, 20.192], [7.256, 3.223, 18.457], [8.503, 5.626, 15.125], [3.754, 9.398, 22.31], [0.252, 5.517, 23.789], [2.001, 1.562, 23.413], [3.669, 8.291, 18.481], [7.249, 4.154, 22.32], [5.485, 5.874, 19.759], [2.002, 6.814, 23.418], [8.992, 5.564, 21.838], [7.254, 7.962, 23.844], [8.989, 0.314, 21.826], [0.251, 7.96, 23.84], [0.303, 6.774, 19.435], [0.251, 4.151, 22.315], [5.401, 7.267, 18.121], [1.986, 0.374, 15.402], [8.551, 9.922, 18.04], [5.504, 8.284, 22.029], [7.154, 9.682, 20.16], [2.0, 5.563, 21.834], [3.697, 6.99, 20.06], [2.927, 6.209, 15.945], [7.249, 2.709, 23.842], [7.251, 9.4, 22.31], [8.998, 3.038, 22.026], [9.12, 5.835, 19.79], [9.0, 8.284, 22.026], [0.25, 9.399, 22.311], [7.246, 0.267, 23.784], [0.378, 1.648, 19.346], [7.101, 8.504, 18.374], [0.216, 9.813, 20.228], [8.997, 1.563, 23.412], [5.5, 3.037, 22.028], [1.943, 0.424, 19.764], [5.503, 5.566, 21.836], [3.648, 1.69, 19.661], [7.931, 7.478, 16.902], [0.026, 3.29, 18.24], [8.542, 2.289, 14.795], [3.753, 0.264, 23.783], [2.003, 3.034, 22.023], [0.252, 2.707, 23.835], [9.004, 0.503, 19.649], [5.498, 0.314, 21.824], [3.752, 7.959, 23.84], [7.215, 4.427, 20.173], [2.002, 8.284, 22.026], [0.958, 5.852, 15.376], [5.503, 6.813, 23.422], [3.713, 9.64, 20.128], [3.93, 3.298, 18.208], [5.499, 1.56, 23.413], [5.334, 9.788, 18.067], [3.893, 4.434, 20.094], [0.243, 0.266, 23.782], [5.474, 0.638, 19.712], [5.633, 4.623, 18.143], [1.988, 5.65, 19.679], [3.433, 1.759, 16.979], [2.123, 9.906, 18.002], [7.282, 1.724, 19.926], [7.248, 5.517, 23.8], [9.0, 6.814, 23.422], [3.748, 2.706, 23.842], [3.752, 4.151, 22.317], [1.998, 0.312, 21.83], [5.686, 1.951, 18.032], [3.751, 5.516, 23.792], [7.407, 6.978, 19.696], [2.292, 2.661, 15.569], [9.755, 7.25, 15.627], [6.954, 10.27, 15.427], [9.923, 4.236, 14.625], [2.669, 6.504, 17.918], [6.576, 5.856, 16.198], [3.405, 4.273, 16.339], [8.843, 1.971, 17.899], [4.777, 6.428, 15.326], [5.092, 0.533, 16.245], [0.341, 3.009, 16.249], [8.928, 4.602, 18.163], [6.129, 9.903, 13.318], [6.85, 3.648, 16.171], [1.943, 3.94, 18.459], [6.202, 1.234, 10.365], [10.03, 10.474, 12.87], [9.706, 8.015, 13.696], [5.646, 2.048, 14.506], [8.909, 0.441, 16.081]]}, "structure_after_r2SCAN": {"cell_angstrom": [10.5, 10.5, 29.0], "elements": "O O Si O O O O Si O O O Si O O O Si O Si Si O O O O O O O Si O Si Si O O O Si O O Si O Si O Si O O O O Si O O Si O Si O O O O Si O O Si O O Si Si O O Si Si O Si Si O O O Hf O Hf O Hf Hf Hf Hf Hf O O O O O Hf O O O O O O O Hf O Hf O Hf O Hf O O Hf O Hf O Hf O O O Hf O O O O Hf O O O O O Hf O Hf Hf O O O Hf O Hf O O O O Hf O Hf O O O O Lu Lu O Lu O Lu O O O Lu O O Lu O O Gd O O O Gd", "tags": "01110110011110011111010011011001010100000110011000001100011110110000110111122212122222121112121122212221112212111122212212121121121111112222212111111111111111111111", "positions_angstrom": [[8.967, 6.445, 8.199], [2.794, 9.45, 9.706], [1.365, 9.761, 16.122], [5.078, 6.932, 9.619], [9.405, 0.626, 8.085], [6.027, 5.98, 11.778], [9.514, 4.691, 10.378], [9.169, 3.607, 6.33], [5.308, 5.463, 5.371], [6.351, 3.49, 10.634], [0.75, 8.673, 11.441], [0.13, 9.021, 12.922], [5.81, 8.643, 11.692], [7.286, 8.563, 7.962], [1.901, 3.538, 7.612], [1.702, 9.85, 10.804], [8.549, 0.169, 10.434], [1.995, 4.323, 9.037], [9.758, 10.314, 9.393], [4.001, 10.239, 14.234], [4.008, 9.13, 7.451], [3.585, 4.749, 9.227], [6.119, 5.39, 7.803], [0.86, 5.498, 8.872], [4.914, 1.165, 11.989], [9.606, 2.288, 11.416], [3.455, 10.267, 8.447], [0.299, 4.085, 12.762], [2.487, 10.575, 13.679], [6.698, 5.622, 6.252], [3.082, 10.198, 5.289], [0.637, 0.309, 10.027], [2.336, 0.606, 7.623], [8.928, 0.91, 11.891], [7.866, 4.524, 5.904], [7.428, 0.917, 12.452], [9.377, 0.523, 6.458], [7.292, 7.122, 5.896], [1.704, 3.716, 6.009], [3.676, 7.601, 5.156], [1.979, 0.696, 6.028], [2.354, 0.15, 12.041], [2.913, 1.957, 13.547], [3.804, 6.419, 7.336], [4.608, 0.813, 8.97], [6.82, 3.15, 14.534], [4.478, 3.836, 12.424], [8.884, 2.026, 6.005], [8.414, 7.812, 8.873], [9.402, 3.874, 7.915], [4.685, 5.792, 8.527], [0.396, 0.261, 5.88], [-0.212, 9.442, 16.02], [1.509, 9.151, 13.816], [2.661, 4.949, 5.446], [9.754, 5.168, 8.82], [0.123, 4.007, 5.647], [2.522, 8.593, 16.117], [5.966, 4.387, 11.901], [6.908, 4.087, 13.219], [7.636, 7.455, 10.239], [7.172, 8.71, 6.328], [-0.002, 3.665, 11.233], [1.383, 3.481, 10.322], [8.358, 9.813, 5.959], [4.127, 9.036, 5.835], [3.829, 6.07, 5.753], [2.122, 2.226, 5.452], [6.111, 7.309, 10.84], [4.376, 2.322, 12.962], [5.762, 9.239, 5.662], [9.713, 8.741, 9.068], [-0.277, 4.588, 19.881], [6.868, 3.449, 18.174], [8.176, 5.826, 14.938], [3.328, 9.652, 21.978], [-0.173, 5.77, 23.458], [1.575, 1.815, 23.082], [3.283, 8.528, 18.2], [6.824, 4.408, 21.988], [5.067, 6.112, 19.447], [1.577, 7.067, 23.086], [8.566, 5.818, 21.507], [6.828, 8.216, 23.513], [8.564, 0.567, 21.495], [-0.174, 8.213, 23.509], [-0.11, 6.984, 19.062], [-0.174, 4.404, 21.984], [5.011, 7.529, 17.88], [1.641, 0.588, 15.118], [8.199, 10.127, 17.799], [5.079, 8.537, 21.698], [6.72, 9.923, 19.857], [1.575, 5.817, 21.503], [3.272, 7.232, 19.771], [2.585, 6.428, 15.666], [6.824, 2.963, 23.511], [6.826, 9.654, 21.979], [8.573, 3.291, 21.695], [8.709, 6.063, 19.463], [8.575, 8.537, 21.695], [-0.175, 9.653, 21.98], [6.821, 0.521, 23.453], [0.002, 1.889, 19.045], [6.708, 8.751, 18.095], [-0.192, 10.067, 19.919], [8.572, 1.817, 23.081], [5.074, 3.291, 21.697], [1.558, 0.67, 19.451], [5.078, 5.82, 21.505], [3.236, 1.926, 19.31], [7.535, 7.699, 16.643], [-0.351, 3.526, 17.948], [8.295, 2.507, 14.627], [3.328, 0.518, 23.452], [1.578, 3.288, 21.692], [-0.174, 2.961, 23.504], [8.628, 0.757, 19.354], [5.073, 0.568, 21.493], [3.327, 8.212, 23.509], [6.803, 4.672, 19.863], [1.576, 8.538, 21.694], [0.592, 6.061, 15.19], [5.078, 7.067, 23.091], [3.298, 9.89, 19.829], [3.524, 3.546, 17.873], [5.074, 1.814, 23.082], [4.948, 10.042, 17.793], [3.492, 4.682, 19.78], [-0.182, 0.52, 23.451], [5.074, 0.887, 19.413], [5.235, 4.87, 17.835], [1.591, 5.889, 19.358], [3.085, 2.021, 16.618], [1.742, 10.17, 17.701], [6.877, 1.956, 19.629], [6.823, 5.771, 23.469], [8.575, 7.068, 23.091], [3.323, 2.96, 23.511], [3.326, 4.404, 21.986], [1.573, 0.565, 21.499], [5.293, 2.201, 17.751], [3.326, 5.77, 23.46], [7.022, 7.217, 19.387], [1.944, 2.9, 15.192], [9.409, 7.413, 15.486], [6.652, 10.469, 15.266], [9.61, 4.437, 14.45], [2.338, 6.694, 17.631], [6.241, 6.064, 15.943], [3.007, 4.499, 16.028], [8.468, 2.198, 17.652], [4.449, 6.637, 15.087], [4.778, 0.798, 16.037], [0.03, 3.211, 16.01], [8.533, 4.823, 17.86], [5.91, 10.077, 13.19], [6.538, 3.859, 15.96], [1.555, 4.173, 18.183], [6.219, 1.395, 10.24], [9.942, 10.555, 12.84], [9.524, 8.083, 13.542], [5.422, 2.228, 14.308], [8.647, 0.623, 15.836]]}, "run_times": ["melt and quench of 2 cells with the learned potential PET-MAD, 64 runs (164 atoms): 4,223 to 5,994 s each on 4 vCPUs (AMD EPYC).", "r²SCAN relaxation in VASP, 128 runs (164 atoms): 2,207 to 19,687 s each on 16 vCPUs (AMD EPYC, Intel Xeon).", "HSE06 single point in VASP, 4 runs (164 atoms): 1,446 to 2,193 s each on 16 vCPUs (AMD EPYC)."]}